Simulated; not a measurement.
{"formula": "LiYbCu2P2", "space_group": "P-3m1", "property": "altermagnetism and spin splitting", "method": {"name": "r²SCAN", "program": "dft", "known_error": "Its classing of a given order agreed with a second analysis for all 137 antiferromagnets in our tests, so it is as sure as the calculated order and structure."}, "notes": ["The values leave out spin–orbit coupling.", "The remaining notes are on the crystal's structure and ground state.", "r²SCAN binds trivalent Yb too weakly, by about 0.6 eV for each Yb atom beyond its usual error, and divalent YbCl₂ by 0.4, in our tests against measurement. It also puts Yb's filled 4f levels too high, which narrows the gap of a compound of divalent Yb or closes it."], "caution": "The crystal's structure or ground state is in some doubt; see the notes after the results.", "values": {"is_altermagnet": false, "largest_spin_moment_within_a_sphere_μB": 0.36}, "structure": {"cell": {"a": 3.955, "c": 6.537}, "sites": [["Li", "1a", 0, 0, 0], ["Yb", "1b", 0, 0, 0.5], ["Cu", "2d", "1/3", "2/3", 0.1642], ["P", "2d", "1/3", "2/3", 0.7641]], "relaxed_in": "r²SCAN", "starting_structure": "a calculated one from the Materials Project"}, "ground_state": {"method": "r²SCAN", "program": "dft", "energy_above_hull_meV_per_atom": 0, "magnetic_order": "antiferromagnetic"}, "notes_on_the_results": {"notes": ["In the calculated order, spins are opposed in 2/3 of the Yb–Yb pairs at 3.96 Å. The real crystal's pattern can be another.", "It isn't an altermagnet, since a translation takes one spin's atoms to the other's, which makes the two spins' bands the same at every k-point. None of the orders that were searched is one.", "The remaining notes are on the crystal's structure and ground state.", "DFT often gives a metal weak moments that the real one lacks, so this one's may not be real.", "Spin–orbit coupling takes the ground state's density of states at the Fermi level from 0.69 to 0.98 per eV per atom. So large a change may come from a sharp peak, and is then unreliable.", "Spin–orbit coupling takes the ground state's largest spin moment from 0.38 to 0.23 μB."]}}